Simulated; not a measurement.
{"formula": "BaAu2ZnGa", "space_group": "I-4m2", "property": "plasma frequency and Fermi velocity", "method": {"name": "r²SCAN", "program": "The DFT code and BoltzTraP2 26.3.1", "known_error": "In our tests on 28 metals, its plasma frequencies missed the measured ones by 13% in the median and were mostly too high, most of all in the magnets Fe and FeSn, at 1.7 and 2.6 times the measured."}, "notes": ["BoltzTraP2 interpolated the bands from 399 irreducible k-points. The sums over the Fermi surface are at 300 K, without spin–orbit coupling. The plasma frequency is Drude's, unscreened. All electrons are taken to have one mean free path λ, which isn't calculated. Correlations that make electrons heavier are left out."], "structure": {"cell": {"a": 4.555, "c": 11.091}, "sites": [["Ba", "2a", 0, 0, 0], ["Au", "4e", 0, 0, 0.3677], ["Zn", "2c", 0, 0.5, 0.25], ["Ga", "2d", 0, 0.5, 0.75]], "relaxed_in": "r²SCAN", "starting_structure": "a calculated one from the Alexandria database"}, "values": {"plasma_frequency_eV": 4.62, "rms_fermi_velocity_1e5_m_per_s": 6.56, "resistivity_times_mean_free_path_1e-16_ohm_m2": 16.3, "lowest_plasma_frequency_eV": 3.27, "highest_plasma_frequency_eV": 5.16, "resistivity_times_mean_free_path_along_best_axis_1e-16_ohm_m2": 12.9, "resistivity_times_mean_free_path_along_worst_axis_1e-16_ohm_m2": 34.6}, "ground_state": {"method": "r²SCAN", "program": "dft", "energy_above_hull_meV_per_atom": 20, "magnetic_order": "none"}, "notes_on_the_results": {"notes": ["The plasma frequency is 5.16 eV in the ab plane and 3.27 along c, with a root mean square of 4.62. On their own k-mesh, these sums have 0.44 states per eV and atom at the Fermi level.", "The resistivity times λ is 12.9 × 10⁻¹⁶ Ω m² in the ab plane and 34.6 along c, with a harmonic mean of 16.3."]}, "run_times": {"this_property": ["r²SCAN single point with band energies, 4 runs (5 atoms, 400 k-points): from 17 s (bands at 66 k-points) to 42 s (bands at 320 k-points) on 4 vCPUs (AMD EPYC), summing to 2.0 min.", "r²SCAN single point with band energies (5 atoms, 400 k-points, bands at 399 k-points): 10 s on 16 vCPUs (AMD EPYC).", "BoltzTraP2, band interpolation and Boltzmann transport, 3 runs (5 atoms, 5 bands): from 8 s (66 irreducible k-points) to 11 s (399 irreducible k-points) on 4 vCPUs (AMD EPYC), summing to 29 s.", "Together these used 13 vCPU-minutes."]}}